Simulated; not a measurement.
{"formula": "CaLa9Sn2", "space_group": "P4/mmm", "property": "orbital make-up of the electronic states", "method": {"name": "r²SCAN, with Löwdin's projections of the states", "program": "our DFT code", "known_error": "In our tests on 61 crystals, our DFT code and VASP agreed within 0.05 eV on a centre and 1 point on a share nine times in ten, but another choice of orbitals often changes a share by 10 to 60% of itself, and typically moves a centre by 0.1 eV, or by 0.3 for an early metal's d and 0.7 for a metal's p."}, "notes": ["Our DFT code projects the states on free atoms' orbitals, made orthogonal by Löwdin's method, and our own script averages over energy, so counts and shares are approximate.", "The values leave out spin–orbit coupling.", "The remaining notes are on the crystal's structure and ground state.", "r²SCAN can give a metal moments that are too large, or that the real one lacks, and can choose the wrong order."], "structure": {"cell": {"a": 5.113, "c": 15.798}, "sites": [["Ca", "1a", 0, 0, 0], ["La", "1c", 0.5, 0.5, 0], ["La", "2e", 0, 0.5, 0.5], ["La", "2h", 0.5, 0.5, 0.3396], ["La", "4i", 0, 0.5, 0.1854], ["Sn", "2g", 0, 0, 0.3414]], "relaxed_in": "r²SCAN", "starting_structure": "a calculated one from the Alexandria database"}, "values": {"filled_shells": null, "shares_at_the_fermi_level_percent": null}, "ground_state": {"method": "r²SCAN", "program": "our DFT code", "energy_above_hull_meV_per_atom": 52, "magnetic_order": "antiferromagnetic"}, "notes_on_the_results": {"notes": ["A run for this analysis departs from the ground state's: a moment differs by 0.46 μB. So one of the two isn't converged, or they are in different states. For that reason its figures, which follow, don't count as the crystal's values. Filled states per atom, of the shells that this analysis covers, with their centre, and in brackets their mean energies around the 10% and the 90% mark: La 5d, 2.3 electrons at −1.03 eV (−2.82 to −0.16); La 4f, 0.1 electrons at −0.77 eV (−2.03 to −0.08); Sn 5s, 1.4 electrons at −7.09 eV (−7.31 to −6.77); Sn 5p, 2.8 electrons at −1.88 eV (−2.62 to −1.04). Energies are from the Fermi level, and states are counted down to −12 eV, or −17 for La 5d, Sn 5s and Sn 5p. A shell may have gaps between its marks, and a little weight in a distant band can pull either one far out. The d shell of La is wide enough to take in part of its neighbours' states, so its count can be too high. The f shell of La is empty in the free atom, so what is counted in it is mixed in from other states, and depends much on the projection.", "A run for this analysis departs from the ground state's: a moment differs by 0.46 μB. So one of the two isn't converged, or they are in different states. For that reason its figures, which follow, don't count as the crystal's values. States at the Fermi level, per eV and per atom of each element: Ca 3d 0.536, La 5d 1.208, La 4f 0.117, Sn 5s 0.015 and Sn 5p 0.245. So the states there are 4% Ca 3d, 77% La 5d, 7% La 4f, 3% Sn 5p and 8% in other orbitals. The d shells of Ca and La are wide enough to take in part of their neighbours' states, so their shares can be too high. The f shell of La is empty in the free atom, so its share depends much on the projection. All the states, of both spins, per eV and atom: 1.178 at the Fermi level. Below it they average 1.271 over 0.3 eV and 1.064 over 1.5 eV, and above it 1.407 and 1.535. Within 1.5 eV of the Fermi level, and averaged over about 0.1 eV, that density is highest (1.75) at the upper end of that range. It is lowest (0.70) at −1.25 eV."]}, "run_times": {"this_property": ["Our DFT code, r²SCAN single point with density of states, 8 runs (24 atoms, 507-point k-mesh for the density of states, spin-polarised): from 7.1 min (147 k-points) to 16 min (363 k-points) on 16 vCPUs (AMD EPYC), summing to 86 min.", "Of these, the runs added for the analysis of the shells (methods run: r²SCAN) used 11 vCPU-hours.", "Of these, the runs added for the analysis of the Fermi level (methods run: r²SCAN) used 12 vCPU-hours.", "A calculation may also rest on runs that weren't added for it."]}}